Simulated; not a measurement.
{"formula": "Li3VO4", "space_group": "Pmn2_1", "property": "band gap under pressure", "method": {"name": "r²SCAN, from cells of slightly less and more volume with the shape and atoms relaxed, at 0 K", "program": "dft", "known_error": "In our tests of r²SCAN on nine mostly stiff crystals without moments, the gap's dE/d ln V was on average 1.0 eV from the measured one and its dE/dP 7 meV per GPa, though a soft crystal's error per GPa can be many times that."}, "notes": ["The remaining notes are on the crystal's structure and ground state.", "In a chromate or an alkali metal's vanadate, the gap in r²SCAN can be too wide, as four were by 15 to 23% in our tests."], "caution": "Some of these results are doubtful; see the notes after them.", "values": {"gap_slope_with_pressure_meV_per_GPa": 13.6, "gap_slope_with_log_volume_eV": -0.94, "least_direct_gap_slope_with_log_volume_eV": -0.63, "hydrostatic_bulk_modulus_GPa": 69.3}, "structure": {"cell": {"a": 6.286, "b": 5.413, "c": 4.923}, "sites": [["Li", "2a", 0, 0.1675, 0], ["Li", "4b", 0.2475, 0.3322, 0.4996], ["V", "2a", 0, 0.8303, 0.4907], ["O", "2a", 0, 0.1313, 0.5988], ["O", "2a", 0, 0.8274, 0.1436], ["O", "4b", 0.2247, 0.6802, 0.6005]], "relaxed_in": "r²SCAN", "starting_structure": "a measured one from the Crystallography Open Database"}, "ground_state": {"method": "r²SCAN", "program": "dft", "energy_above_hull_meV_per_atom": 0, "band_gap_eV": 4.45, "magnetic_order": "none"}, "notes_on_the_results": {"notes": ["With 2% less and more volume (steps of 0.02 in ln V), and the shape and atoms relaxed, the pressure changes by +1.45 and −1.32 GPa, which is a bulk modulus of 69.3 GPa. Each 1% of volume changes a by 0.29%, b by 0.30% and c by 0.42%.", "The r²SCAN gap changes by +19 meV when squeezed and by −19 meV when stretched, so dE/d ln V is −0.94 eV and dE/dP is 13.6 meV per GPa.", "The least direct gap changes by +13 meV when squeezed and by −12 meV when stretched, so its dE/d ln V is −0.63 eV and its dE/dP is 9.1 meV per GPa.", "A slope of under 1 eV in the volume is within the method's error, so even its sign is unsure."]}, "run_times": {"this_property": ["r²SCAN relaxation in a fixed cell, 6 runs (16 atoms, 240 k-points): from 10 s (1 step) to 21 s (5 steps) on 16 vCPUs (AMD EPYC), summing to 91 s.", "r²SCAN single point with band energies, 3 runs (16 atoms, bands at 58 k-points): from 10 s to 20 s (both of those: 72 k-points) on 4 vCPUs (AMD EPYC), summing to 49 s.", "Together these used 28 vCPU-minutes."]}}